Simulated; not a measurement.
{"material": "amorphous B₄₅C₃₇H₁₈ at 2.397 g/cm³", "nominal_atomic_percent": {"B": 45.0, "C": 37.0, "H": 18.0}, "how_its_cells_were_made": "Learned potentials (NEPs) cooled 6 melts of about 111 atoms (starting temperature 3600 to 3900 K) at 130 to 530 K/ps, at the stated density. Of several coolings of each, the amorphous one of lowest energy was annealed by the learned potential PET-MAD. The amorphous ones were 6 from NEP89. VASP, in r²SCAN+rVV10 without spin, then relaxed each glass's atoms at 0 K. Springs hindered gas molecules from forming while it was hot, and where there is Si they also hinder any O from bonding to C or H. The density is an input. So fast a quench leaves far more dangling bonds than a real film has, and the composition may really crystallise or unmix.", "cell": "Number 1 of 6. One cell's values scatter about the glass's.", "atoms_in_the_cell": {"B": 50, "C": 41, "H": 20}, "structure": {"method": "A learned potential's quench, last relaxed in r²SCAN+rVV10 by our DFT code.", "cubic_cell_side_angstrom": 9.002, "positions_angstrom": {"B": [[6.5, 3.97, 1.01], [1.64, 5.41, 4.16], [5.9, 6.13, 2.77], [1.79, 7.36, 1.15], [4.73, 4.81, 3.16], [2.69, 4.08, 8.12], [6.42, 4.49, 2.79], [6.0, 0.88, 2.51], [0.17, 6.84, 0.58], [8.58, 7.91, 5.0], [3.07, 2.69, 4.87], [7.05, 5.7, 7.74], [0.13, 1.03, 6.79], [8.82, 3.66, 7.35], [1.82, 6.43, 7.47], [1.31, 0.57, 8.72], [7.44, 8.57, 0.64], [1.3, 2.11, 1.78], [6.35, 8.23, 2.89], [0.2, 5.49, 2.92], [1.07, 3.46, 8.62], [3.31, 1.86, 2.5], [7.04, 2.58, 6.11], [3.89, 4.18, 4.65], [6.28, 7.18, 6.83], [5.49, 8.5, 6.12], [4.43, 6.89, 8.63], [4.84, 2.77, 5.04], [5.03, 2.35, 2.65], [3.93, 8.94, 6.71], [5.89, 1.67, 0.11], [4.55, 1.28, 1.48], [5.87, 6.56, 1.06], [5.16, 8.24, 7.82], [5.61, 6.9, 5.22], [2.73, 7.05, 8.85], [1.54, 3.73, 6.87], [8.88, 0.03, 2.85], [4.8, 8.6, 1.93], [4.23, 4.35, 0.9], [1.53, 1.3, 4.25], [5.14, 4.59, 6.2], [8.39, 2.38, 8.71], [3.18, 0.25, 1.64], [7.14, 5.52, 1.58], [3.41, 8.2, 8.09], [3.26, 5.52, 2.39], [5.02, 2.92, 7.78], [2.5, 4.07, 3.56], [3.5, 8.86, 4.15]], "C": [[3.38, 8.18, 2.75], [3.72, 5.25, 5.96], [8.41, 7.87, 8.61], [2.62, 5.15, 6.97], [7.16, 2.49, 4.49], [7.75, 7.05, 7.48], [5.62, 8.03, 0.63], [4.86, 5.61, 0.24], [8.55, 5.92, 1.65], [1.37, 6.67, 3.42], [0.86, 1.97, 0.26], [0.61, 1.38, 2.99], [3.14, 1.36, 4.0], [6.26, 5.61, 6.27], [6.15, 0.17, 8.76], [4.35, 1.96, 8.94], [1.01, 7.62, 6.8], [0.57, 7.89, 3.78], [5.83, 1.9, 4.01], [7.41, 3.79, 3.77], [2.47, 8.69, 0.32], [3.89, 8.07, 5.45], [0.42, 8.76, 7.68], [6.43, 7.13, 3.91], [1.71, 4.69, 0.4], [7.47, 9.0, 2.14], [1.17, 1.45, 5.72], [2.61, 4.4, 1.51], [1.47, 6.12, 9.0], [1.93, 2.59, 5.92], [5.23, 3.73, 2.05], [2.56, 6.92, 2.45], [8.67, 4.31, 3.81], [8.17, 2.22, 7.1], [4.04, 6.59, 5.22], [7.11, 2.62, 0.57], [6.35, 5.31, 0.09], [2.36, 3.15, 2.27], [5.59, 3.05, 6.41], [3.95, 3.37, 8.66], [8.71, 7.0, 6.25]], "H": [[7.39, 2.19, 1.53], [3.78, 1.21, 8.43], [0.66, 7.81, 1.46], [3.76, 1.09, 6.62], [3.76, 6.47, 4.2], [6.23, 0.41, 5.96], [1.32, 5.25, 5.29], [1.36, 8.49, 4.27], [8.88, 5.96, 5.95], [0.32, 3.73, 4.44], [0.43, 4.22, 6.33], [8.01, 8.96, 5.15], [6.91, 0.08, 7.98], [7.15, 5.37, 5.68], [8.86, 2.19, 3.01], [1.63, 8.06, 6.02], [5.6, 0.97, 4.54], [7.48, 6.83, 4.06], [8.11, 4.65, 7.57], [7.97, 1.81, 4.29]]}}, "density": {"method": "It's an input.", "g_per_cm3": 2.4}, "pressure": {"method": "The static pressure at that density, in r²SCAN+rVV10 by our DFT code.", "known_error": "It was within 1.5 GPa of VASP's in 19 films. It depends on the quench, and isn't a prediction of a deposited film's stress.", "gpa": 9.9}, "thermal_conductivity": {"method": "Calculated by the harmonic theory of Allen and Feldman, in r²SCAN+rVV10 without spin, by our plane-wave PAW DFT code. That relaxed the cell's atoms again at its volume, to 0.003 eV/Å, and found its force constants by perturbation theory, at 500 eV and the k-point (¼, ¼, ¼). They were interpolated to 4×4×4 wavevectors. The long-ranged forces of the Born charges are left out in this cell, and the levels there are smeared by 0.05 eV. A mode's diffusivity sums its couplings to the others by the heat flux, and we gave that sum's delta function a Gaussian's standard deviation of 2.4 meV, which is four spacings of the lower half of the modes. The modes have Bose–Einstein statistics, and the structure is frozen at every temperature. Anharmonicity, the long free paths of sound waves, any electrons' heat and a film's interfaces are left out.", "known_error": "It failed its check, and can read far too low. For 17 films of silicon nitride, silicon and carbon at room temperature, it gave a median 0.7 of the measured value, and 0.4 to 1.0 for eight in ten. It told them apart no better than one constant does. Hydrogenated silicon came out at a third of the measured value, and a bulk diamond-like carbon at under a tenth. Three carbon films read 0.8 to 1.5 at room temperature, and 0.4 to 0.9 at 100 K.", "cautions": ["Some of these results are doubtful; see the notes after them."], "at_300_k_w_per_m_k": 1.57, "along_x_y_and_z_at_300_k_w_per_m_k": [1.47, 1.61, 1.65], "by_temperature_w_per_m_k": {"100 K": 0.429, "150 K": 0.768, "200 K": 1.08, "250 K": 1.35, "300 K": 1.57, "400 K": 1.89, "500 K": 2.09, "600 K": 2.22}, "notes_on_the_results": {"cautions": ["In this cell, halving or doubling the Gaussian changes the value at 300 K by 11%.", "In this cell, halving or doubling the Gaussian changes the value at 100 K by 34%.", "Its response to a field was very uneven, or off by over 10% by the program's estimate, so it was run again without the field."]}}, "run_times": ["r²SCAN+rVV10 relaxation, perturbation theory with a field and Allen–Feldman sums in our DFT code (111 atoms): 370 s on 16 vCPUs (AMD EPYC).", "r²SCAN+rVV10 relaxation, perturbation theory and Allen–Feldman sums in our DFT code (111 atoms): 281 s on 16 vCPUs (AMD EPYC)."]}